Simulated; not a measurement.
{"formula": "ZnIn2Te4", "space_group": "P-42m", "property": "Bader charges", "method": {"name": "r²SCAN+rVV10, with Bader's analysis of the density", "program": "our DFT code", "known_error": "In our tests on over 100 crystals, our DFT code's and VASP's mean charges of an element differed by 0.01 e in the median, and by about 0.3 e at most, in perchlorates, where our DFT code's match a calculation with all the electrons."}, "notes": ["A Bader charge is not an oxidation state: in a salt it's usually smaller, and in an alloy it also counts how the atoms share the space.", "Our own script averages the atoms' charges, and gives any maximum of the density on a bond between two like atoms of a non-metal or metalloid to those atoms.", "The values leave out spin–orbit coupling.", "The remaining notes are on the crystal's structure and ground state.", "Without spin–orbit coupling, a narrow gap in r²SCAN+rVV10 of a compound of Sb, Te, Hg or Tl can be too wide as well as too narrow.", "With spin–orbit coupling a gap in r²SCAN+rVV10 is usually too narrow, so it needn't be nearer the real one than the gap without."], "structure": {"cell": {"a": 6.19, "c": 6.115}, "sites": [["Zn", "1a", 0, 0, 0], ["In", "2f", 0.5, 0, 0.5], ["Te", "4n", 0.2647, 0.2647, 0.2139]], "relaxed_in": "r²SCAN+rVV10", "starting_structure": "a calculated one from the Alexandria database"}, "values": {"mean_charges_e": {"Zn": 0.57, "In": 0.81, "Te": -0.55}, "mean_basin_volumes_Å3": {"Zn": 17.4, "In": 24.4, "Te": 42.0}}, "ground_state": {"method": "r²SCAN+rVV10", "program": "our DFT code", "energy_above_hull_meV_per_atom": 0, "magnetic_order": "none"}, "run_times": {"this_property": ["Our DFT code, r²SCAN+rVV10 single point with Bader charges (7 atoms, 180 k-points): 24 s on 4 vCPUs (AMD EPYC)."]}}